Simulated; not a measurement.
{"formula": "MgZnSe2", "space_group": "R3m", "property": "point defect", "of": {"defect": "interstitial Mg"}, "method": {"name": "HSE06 supercell at one k-point, with the atoms held where r²SCAN+rVV10 left them after a search in PBEsol, and corrected for its size", "program": "VASP 6.6.1, with our DFT code for the band gap and the permittivities, and pydefect 0.10.1 for the correction"}, "notes": ["Charges from +2 to 0 were calculated, in a supercell of 48 atoms whose images lie 10.8 Å apart. There, at one mean-value k-point, away from Γ, VASP relaxed six defect structures with PBEsol, and then, with r²SCAN+rVV10, the best at each charge that the defect held. A relaxation stops, often at its first step in the second functional, once it is predicted to gain under 4 meV more in the first or 8 meV in the second, and that gain is counted. One that runs out of steps may have up to 50 meV left. The size correction (after Kumagai and Oba) uses a static permittivity of 7.7 to 8.2 by axis.", "Only its likeliest places were calculated, so a lower one may have been missed. Only the nearest neighbours are listed, so longer bonds may be left out.", "The remaining notes are on the crystal's structure and ground state.", "The gap in r²SCAN+rVV10 is typically 20 to 30% too narrow, by our tests."], "caution": "Some of these results are doubtful; see the notes after them.", "structure": {"cell": {"a": 4.084, "c": 20.106}, "sites": [["Mg", "3a", 0, 0, 0], ["Zn", "3a", 0, 0, 0.5001], ["Se", "3a", 0, 0, 0.1279], ["Se", "3a", 0, 0, 0.6216]], "relaxed_in": "r²SCAN+rVV10", "starting_structure": "a calculated one from the Alexandria database"}, "values": {"host_band_gap_eV": 2.77, "stable_charges": null, "transition_levels": [{"charges": "+2/+1", "above_valence_band_eV": null, "below_conduction_band_eV": null}, {"charges": "+1/0", "above_valence_band_eV": null, "below_conduction_band_eV": null}]}, "ground_state": {"method": "r²SCAN+rVV10", "program": "our DFT code", "energy_above_hull_meV_per_atom": 32, "magnetic_order": "none"}, "notes_on_the_results": {"notes": ["VASP then ran HSE06 on two of the defect's structures and on the perfect cell, with the atoms held. Those are the states that were stable in r²SCAN or might become so, and the hybrid hasn't tested any other charge. The valence-band top is the perfect cell's highest level, moved by r²SCAN's step from its k-point to the true top, and the gap of 2.8 eV is HSE06's by our DFT code.", "As the Fermi level rises through the gap, the defect's charge seems to go from +2 to +1, then 0. (+2/+1) isn't settled: at a charge of +1, the study in r²SCAN, with self-interaction taken out, traps its electron, and the hybrid binds it less than that study does, and by under 0.6 eV if at all, on a structure from that study. (+1/0) isn't settled: at a charge of +1, the study in r²SCAN, with self-interaction taken out, traps its electron, and the hybrid binds it less than that study does, and by under 0.6 eV if at all, on a structure from that study. It isn't known whether the defect can turn negative.", "Counting from the valence-band top, the study from r²SCAN+rVV10's energies, in the same gap, has (+2/+1) at 2.43 eV; (+1/0) not settled. That study's energy at a charge of +1 isn't plain r²SCAN's, whose self-interaction tends to spread a carrier. The trapped electron's energy is taken from its orbital, as calculated in the same structure without that carrier. Not all of that study's levels are settled.", "At a charge of +2, it has 4 Se at 2.45 to 2.48 Å.", "With self-interaction taken out, the study in r²SCAN traps an electron 0.33 eV from the conduction-band bottom, at a charge of +1. Methods can differ by half an eV or more on such a carrier, even on one structure.", "These further numbers aren't settled. A state at a charge of +1 isn't counted, since a carrier is bound less than in r²SCAN with its self-interaction taken out. If it is counted, then by HSE06's own states, at +2 and +1, (+2/+1) lies 0.06 eV inside the conduction band.", "HSE06 often makes so wide a gap too narrow, by a few tenths of an eV or, in the widest, by over 2 eV, so levels may lie further from one edge or both than is given, and one just inside the true gap may be missed.", "The remaining notes are on the crystal's structure and ground state.", "Another structure of this formula, one from Alexandria in space group Pna2_1, lies 8 meV per atom below the crystal."], "on_the_method": {"known_error": "This sort of defect wasn't checked systematically, but donors' levels deeper than 0.1 eV were 0.3 eV from measured ones on average, and anion vacancies' 0.5 eV."}}, "run_times": {"this_property": ["Our DFT code, r²SCAN single point, 2 runs (4 atoms): 5 s (108 k-points) and 8 s (500 k-points) on 4 vCPUs (AMD EPYC).", "Our DFT code, r²SCAN single point with band energies, 2 runs (4 atoms, 108 k-points): 4 s (bands at 3 k-points) and 6 s (bands at 68 k-points) on 4 vCPUs (AMD EPYC).", "Our DFT code, HSE06 single point (4 atoms, 108 k-points): 12 s on 16 vCPUs (AMD EPYC).", "Our DFT code, r²SCAN single point with band energies (4 atoms, 196 k-points, bands at 4 k-points): 4 s on 4 vCPUs (AMD EPYC).", "Our DFT code, r²SCAN DFPT Γ-point phonons, permittivity and Born charges with their ground state (4 atoms, 196 k-points, further k-points of its own for the field's response): 30 s on 4 vCPUs (AMD EPYC).", "pydefect, finite-size charge corrections, 11 runs: 2 to 5 s each on 4 vCPUs (AMD EPYC), summing to 29 s.", "Its runs, timed or not, include those on the perfect crystal, and the semilocal search for the defect's structures."]}}